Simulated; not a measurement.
{"material": "amorphous Cu₅₈Mo₄₂", "family": "amorphous metals", "design": {"base": "Cu", "second": "Mo", "second_percent": 42, "third": null, "third_percent": 0, "fourth": null, "fourth_percent": 0}, "nominal_atomic_percent": {"Cu": 58.0, "Mo": 42.0}, "method": "The learned potential PET-MAD-S 1.6 cooled 6 melts of about 100 atoms (starting temperature 1700 to 2000 K) at 14 to 16 K/ps, with its pressure corrected to DFT's, to 45% of their starting temperature, and then to 300 K in a few ps. r²SCAN then relaxed each glass's atoms and volume at 0 K. So fast a quench leaves more disorder than a real glass has, and the composition may really crystallise or unmix. VASP then calculated the cells in r²SCAN at one k-point, without spin. A cell counts as relaxed if no force is over 0.15 eV/Å. For the moduli, our DFT code relaxed the atoms of each cell further, to a tolerance of 0.01 eV/Å, in r²SCAN at one k-point, at VASP's volume and with spin treated as in VASP. In the cells that gave moduli, no atom moved by more than 0.14 Å. Our DFT code then relaxed the atoms again under each of six strains, at ±1%. A cell gives no moduli if an atom then moves by over 0.15 Å. The cells that stay elastic may be stiffer than the others. One k-point is coarse for a metal, so a finer mesh could move the moduli either way. The moduli are Voigt's averages, an upper bound. Neighbours are counted within the mean of their solid-angle shells, and their means are over the atoms. The mean bond length averages each kind of bond's median. The formation energy is from the elements' crystals and molecules, whose runs had their own cutoff and k-meshes, with no correction.", "check_against_measurements": {"summary": "Against measurements on amorphous metals, this method's mean error, and its root-mean-square error in a change, were: density 3% high and 9% (31 cases); Young's modulus 9% low and 17% (58 cases, and 2 with no value). Over amorphous materials of all sorts, they were 1% high and 2% for 50 bond lengths, and 1% high and 13% for 53 coordination numbers. No formation energy or thermal conductivity was compared. Magnetisations were compared almost only for alloys rich in Fe, Co and Ni. The spins start parallel, so a dilute alloy can keep a moment here and really be no ferromagnet, as Co₄₅Y₅₅ did, with 0.12 T. Moduli for which DFT relaxed the atoms under strain, as here, weren't compared with measurements. In those that were, a learned potential proposed how the atoms shift, which relaxes them less fully, and so gives stiffer values. So this record's method is probably further below measured moduli, on average, than that comparison shows.", "properties": {"density": {"bar": "missed, with an error in a change of 9%, against a bar of 5.5% and 80% for predicting no change", "least_change_taken_as_resolved": "10%"}, "Young's modulus": {"bar": "unchecked", "least_change_taken_as_resolved": "22%"}}}, "caution": "Some of these results are doubtful; see the notes after them.", "density_g_per_cm3": {"mean": 9.408, "standard_error": 0.008, "cells": 6}, "youngs_modulus_gpa": {"mean": 107.734, "standard_error": 4.323, "cells": 4}, "mean_coordination": {"mean": 12.473, "standard_error": 0.048, "cells": 6}, "mean_bond_length_angstrom": {"mean": 2.688, "standard_error": 0.005, "cells": 6}, "formation_energy_ev_per_atom": {"mean": 0.279, "standard_error": 0.004, "cells": 6}, "reuss_lower_bound_on_youngs_modulus_gpa": 97.808, "neighbours": {"Cu": {"Cu": {"number": 8.121, "median_distance_angstrom": 2.535}, "Mo": {"number": 3.822, "median_distance_angstrom": 2.748}}, "Mo": {"Cu": {"number": 5.278, "median_distance_angstrom": 2.748}, "Mo": {"number": 7.929, "median_distance_angstrom": 2.825}}}, "notes_on_the_results": {"known_limit": "A later test found that the cells of amorphous Cu₅₈Mo₄₂ have partly unmixed. On average, Cu is 76% of the atoms in a cell's richer half and 37% in the other, where a random mix would give about 66% and 50%. The means over the cells may therefore depend on their size, and needn't be a uniform film's.", "remarks": ["Cell 1 gave no elastic constants. An atom moved by over 0.15 Å under a strain of 1%, which doesn't count as elastic.", "Cell 6 gave no elastic constants. An atom moved by over 0.15 Å under a strain of 1%, which doesn't count as elastic."]}, "run_times": ["tight r²SCAN relaxation in our DFT code, 6 runs (100 atoms): 31 to 74 s each on 16 vCPUs (AMD EPYC, Intel Xeon).", "r²SCAN relaxations in our DFT code at a strain of each sign, 28 runs (100 atoms): 65 to 250 s each on 16 vCPUs (AMD EPYC, Intel Xeon)."]}